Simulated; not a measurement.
{"formula": "LaOF", "space_group": "P4/nmm", "property": "refractive index and optical absorption", "method": {"name": "r²SCAN by independent particles, moved to HSE06's gap, without excitons, local fields, phonons or spin–orbit coupling", "program": "dft", "known_error": "In our tests on 54 crystals with direct gaps over 1.2 eV, it missed the refractive index measured below the gap by 3% on average, while Abbe numbers were about a quarter too high, and absorption near the edge was often only half the measured."}, "notes": ["r²SCAN misplaces the f levels of La, so the transitions from or to them are unreliable.", "The onsets share the error of HSE06's gap. In our tests on 19 crystals other than halides to which it gave over 6 eV, HSE06 missed the measured gap, mostly an edge of absorption, by 0.65 eV on average, and was usually too narrow.", "Coordinates of k are in the reciprocal axes of the conventional cell.", "The remaining notes are on the crystal's structure and ground state.", "The gap in r²SCAN is typically 20 to 30% too narrow, by our tests."], "values": {"refractive_index_at_long_wavelengths": 1.8, "electronic_permittivity": 3.24, "refractive_index_at_589_nm": 1.82, "refractive_index_at_589_nm_by_polarisation": {"across c": 1.84, "along c": 1.79}, "birefringence_at_long_wavelengths": 0.043, "birefringence_at_589_nm": 0.046, "abbe_number": 52, "onset_of_direct_absorption_at_1_per_μm_eV": 6.64, "onset_above_band_gap_eV": 0.27, "onset_of_direct_absorption_at_10_per_μm_eV": 6.78, "direct_absorption_at_589_nm_per_μm": 0, "efficiency_of_an_ideal_solar_cell_0.5_μm_thick_by_direct_absorption_percent": 0.0}, "structure": {"origin_choice": 2, "cell": {"a": 4.076, "c": 5.825}, "sites": [["La", "2c", 0.25, 0.25, 0.2156], ["O", "2a", 0.75, 0.25, 0], ["F", "2b", 0.75, 0.25, 0.5]], "relaxed_in": "r²SCAN", "starting_structure": "a calculated one from the Materials Project"}, "ground_state": {"method": "r²SCAN", "program": "dft", "energy_above_hull_meV_per_atom": 0, "magnetic_order": "none"}, "notes_on_the_results": {"notes": ["Every transition is moved up by 1.32 eV, which makes the least direct gap 6.46 eV, as in HSE06. The band gap in HSE06 is 6.36 eV, and without phonons nothing is absorbed between the two.", "The transition across r²SCAN's least direct gap, at a point near k = (0.35, 0.35, 0.5), is forbidden or nearly so: its Kane energy 2|p|²/m is under 0.01 eV. No transition at that point up to 3.0 eV higher has a mean Kane energy of 1 eV.", "The polarisations' onsets lie close together: their spread, from where one reaches 1 per μm to where all do, is 0.07 eV.", "Up to 13 eV, the mean ε₂, smoothed, has peaks of 3.6 at 8.0 eV, 4.8 at 10.0 eV, 5.4 at 11.3 eV and 6.3 at 12.1 eV."]}, "run_times": {"this_property": ["HSE06 single point with band energies (6 atoms, 64 k-points, bands at 4 k-points): 68 s on 16 vCPUs (Intel Xeon).", "r²SCAN single point with independent-particle optics, 2 runs (6 atoms, 245 k-points): 12 s (1 k-point for the optics, 37 empty bands) and 48 s (45 empty bands) on 4 vCPUs.", "Together these used 22 vCPU-minutes."]}}